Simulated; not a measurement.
{"subject": "Segregation of Co to the coincidence interface of Rh(111) with two sheets of graphene", "series": ["Guests at the coincidence interface of Rh(111) with two sheets of graphene, in which the guest changes", "Co at the interfaces of Rh (fcc), in which the other material or the faces that meet changes"], "method": "Plane-wave PAW r²SCAN+rVV10, at a cutoff of 510 eV, with no spin–orbit coupling, zero-point energy or entropy. The periodic cell has 155 sites and one guest for every 0.81 nm² of the interface, 9.7 Å from its images. Its size is fixed, and its second interface, whose atoms are held, is 15.8 Å away across the Rh. The learned potential PET-OMAT proposed forms at the interface from 25 starts. r²SCAN+rVV10 relaxed 6 of those forms, mostly the likeliest to be lowest. The perfect crystal, in a cell of 108 sites, was searched likewise. The starts had the guest both on sites and in holes, and an atom that it replaces goes to the perfect crystal. A guest beside a vacancy wasn't tried, and a large one may lie lower there. Nor was it tried on the sites of the C or inside that, where it may lie lower. Relaxations ran to 0.015 eV/Å, looser than the program's default, on 6 k-points with a Gaussian smearing of 0.25 eV. Each energy is a single point on 35 k-points, at a smearing of 0.15 eV, with a search for lower electronic states, extrapolated to no smearing. In those the program solves a few k-points and interpolates to the rest, which isn't its default, and the search's trials take a coarser mesh. The other cells' meshes are about as dense. The other methods are such single points on r²SCAN+rVV10's lowest structures, scaled to their own volume of Rh: rev-vdW-DF2 (390 eV, lengths × 1.0064) and RPBE+D4 (390 eV, lengths × 0.995). Neighbours are an element's atoms up to 1.25 times as far as its nearest. A segregation energy is a form's energy less that of the guest's lowest form in the perfect crystal, so a negative one means that the interface binds it. Whether the guest would dissolve or precipitate isn't tested.", "known_errors": "In our tests on 6 cases at interfaces, twice the area moved the lowest segregation energy by 0.04 eV on average (8% of the mean size, and at most 0.11 eV), and the change in the work of separation by 0.07 eV on average (8% of the mean size, and at most 0.18 eV). Harder searches on other potentials found a form over 0.05 eV lower, in the bulk or at the interface, in none of 20 random cases, and on the faces in 4 of 20. None of those tests had a compound wire or SiO2. ", "lab_check": "Too few measurements could be compared to pass or fail our segregation energies at interfaces. Against the only one, a loosely measured enthalpy at Al's interface with Al₂O₃, r²SCAN bound the guest too weakly, by 57% of the measured size.", "clean_interface": {"method": "r²SCAN+rVV10", "surface_cells_of_wire_and_partner": [13, 16], "angle_between_their_shortest_lattice_vectors_deg": 13.9, "wire_strain_percent": 0, "partner_principal_strains_percent": [-1.6, -1.6], "wire_thickness_A": 15.8, "partner_thickness_A": 6.4, "wire_atoms_in_a_full_layer": 13, "wire_atoms_added_at_the_interface": 0, "wires_outer_layers": [{"atoms": 13, "spacing_from_the_partners_first_layer_A": 3.16}], "pairs_across_the_interface": {"Rh-C": {"shortest_A": 2.91}}, "work_of_separation_J_m2": 0.61, "work_of_parting_one_layer_within_the_wire_J_m2": 5.23, "found_by": "learned potentials' searches over translations and the number of the wire's atoms, with the lowest forms relaxed in r²SCAN+rVV10. The orientation and termination were chosen, and the interface was kept sharp."}, "doubts": ["Some of these results are doubtful; see the notes after them."], "in_the_perfect_crystal": [{"form": "in place of Rh", "r²SCAN+rVV10": {"site_without_the_guest": {"neighbours": "12 Rh at a mean 2.68 Å", "Voronoi_volume_A3": 13.6}, "guest_to_neighbours_A": {"Rh": [2.66, 2.66, 2.66, 2.66, 2.66, 2.66, 2.66, 2.66, 2.66, 2.66, 2.66, 2.66]}, "guest_Voronoi_volume_A3": 13.2, "largest_move_of_the_host_A": 0.02, "guest_Bader_charge_e": 0.49, "guest_Hirshfeld_moment_muB": 2.13}, "rev-vdW-DF2": {"guest_Hirshfeld_moment_muB": 1.69}, "RPBE+D4": {"guest_Hirshfeld_moment_muB": 1.68}}], "at_the_interface": [{"form": "in place of Rh, 3.7 Å from the plane", "such_places_per_nm2": 3.71, "r²SCAN+rVV10": {"site_without_the_guest": {"neighbours": "12 Rh at a mean 2.67 Å", "Voronoi_volume_A3": 13.4}, "guest_to_neighbours_A": {"Rh": [2.59, 2.59, 2.59, 2.65, 2.65, 2.65, 2.66, 2.66, 2.66, 2.67, 2.67, 2.67]}, "guest_Voronoi_volume_A3": 13.0, "largest_move_of_the_host_A": 0.07, "guest_Bader_charge_e": 0.53, "guest_Hirshfeld_moment_muB": 2.2, "segregation_energy_eV": -0.29}, "rev-vdW-DF2": {"guest_Hirshfeld_moment_muB": 1.86}, "RPBE+D4": {"guest_Hirshfeld_moment_muB": 1.85}}, {"form": "in place of Rh, 3.7 Å from the plane", "such_places_per_nm2": 3.71, "r²SCAN+rVV10": {"site_without_the_guest": {"neighbours": "12 Rh at a mean 2.67 Å", "Voronoi_volume_A3": 13.4}, "guest_to_neighbours_A": {"Rh": [2.59, 2.6, 2.6, 2.65, 2.65, 2.65, 2.65, 2.65, 2.66, 2.66, 2.67, 2.67]}, "guest_Voronoi_volume_A3": 13.0, "largest_move_of_the_host_A": 0.05, "guest_Bader_charge_e": 0.53, "guest_Hirshfeld_moment_muB": 2.2, "segregation_energy_eV": -0.28}}, {"form": "in place of Rh, 3.7 Å from the plane (the tightest site)", "such_places_per_nm2": 3.71, "r²SCAN+rVV10": {"site_without_the_guest": {"neighbours": "12 Rh at a mean 2.67 Å", "Voronoi_volume_A3": 13.4}, "guest_to_neighbours_A": {"Rh": [2.59, 2.59, 2.6, 2.65, 2.65, 2.65, 2.66, 2.66, 2.66, 2.66, 2.67, 2.67]}, "guest_Voronoi_volume_A3": 13.0, "largest_move_of_the_host_A": 0.04, "guest_Bader_charge_e": 0.53, "guest_Hirshfeld_moment_muB": 2.19, "segregation_energy_eV": -0.28}}, {"form": "in place of Rh, 3.7 Å from the plane", "such_places_per_nm2": 1.24, "r²SCAN+rVV10": {"site_without_the_guest": {"neighbours": "12 Rh at a mean 2.67 Å", "Voronoi_volume_A3": 13.4}, "guest_to_neighbours_A": {"Rh": [2.59, 2.59, 2.59, 2.65, 2.65, 2.65, 2.65, 2.65, 2.65, 2.66, 2.66, 2.66]}, "guest_Voronoi_volume_A3": 13.0, "largest_move_of_the_host_A": 0.04, "guest_Bader_charge_e": 0.53, "guest_Hirshfeld_moment_muB": 2.19, "segregation_energy_eV": -0.27}}, {"form": "in place of Rh, 3.7 Å from the plane", "such_places_per_nm2": 3.71, "r²SCAN+rVV10": {"site_without_the_guest": {"neighbours": "12 Rh at a mean 2.67 Å", "Voronoi_volume_A3": 13.4}, "guest_to_neighbours_A": {"Rh": [2.6, 2.6, 2.6, 2.65, 2.65, 2.65, 2.65, 2.65, 2.65, 2.67, 2.67, 2.67]}, "guest_Voronoi_volume_A3": 13.1, "largest_move_of_the_host_A": 0.05, "guest_Bader_charge_e": 0.53, "guest_Hirshfeld_moment_muB": 2.19, "segregation_energy_eV": -0.26}}, {"form": "in place of Rh, 1.6 Å from the plane (the roomiest site)", "such_places_per_nm2": 3.71, "r²SCAN+rVV10": {"site_without_the_guest": {"neighbours": "9 Rh at a mean 2.67 Å and 9 C at a mean 3.74 Å", "Voronoi_volume_A3": 16.2}, "guest_to_neighbours_A": {"Rh": [2.57, 2.57, 2.57, 2.66, 2.66, 2.66, 2.66, 2.66, 2.67], "C": [3.45, 3.55, 3.57, 3.7, 3.74, 3.8, 3.98, 4.15, 4.25]}, "guest_Voronoi_volume_A3": 15.9, "largest_move_of_the_host_A": 0.02, "guest_Bader_charge_e": 0.43, "guest_Hirshfeld_moment_muB": 2.18, "segregation_energy_eV": -0.11}}], "lowest_form": {"segregation_energy_eV": {"r²SCAN+rVV10": -0.29, "rev-vdW-DF2": -0.18, "RPBE+D4": -0.19}, "agreement": "The methods agree on the sign. In r²SCAN+rVV10, rev-vdW-DF2 and RPBE+D4 the interface binds the guest. They span 0.11 eV, or 38% of the largest."}, "cohesion": {"method": "The cell is parted between its two materials by 13 Å of vacuum, with a dipole correction, and relaxed. The change in the work of separation is the guest's energy on the faces less that in its lowest form at the interface (Rice and Wang's measure), so a positive one strengthens it and a negative one embrittles it. This is ideal brittle parting, with no plasticity, and it matters only as far as the guest gathers there. r²SCAN+rVV10 relaxed 6 of the potential's forms on the faces. The two materials stay joined at the cell's second interface.", "lab_check": "This sort missed its lab check, of the sign of a guest's effect on adhesion. With the guest in the lowest form that counted on either face, r²SCAN (in some cases r²SCAN+rVV10) had the right sign in 12 of 13 cases where it lowers a measured adhesion, and in 6 of 11 where it raises one (3 of 11 before we found values on oxides' faces unsound, and stopped counting them). With the guest kept on the wire's face those were 9 of 13 and 9 of 11. Most of the measurements are loose, and a bare face can be far more reactive than a real one.", "doubts": ["Some of these results are doubtful; see the notes after them."], "with_the_guest_on_the_face_of_the_wire": {"form": "in place of Rh, 2.1 Å beneath the outermost plane of the face of Rh", "r²SCAN+rVV10": {"site_without_the_guest": {"neighbours": "12 Rh at a mean 2.67 Å", "Voronoi_volume_A3": 13.4}, "guest_to_neighbours_A": {"Rh": [2.59, 2.59, 2.59, 2.65, 2.65, 2.65, 2.65, 2.65, 2.65, 2.67, 2.67, 2.67]}, "guest_Voronoi_volume_A3": 13.0, "largest_move_of_the_host_A": 0.45, "guest_Bader_charge_e": 0.53, "guest_Hirshfeld_moment_muB": 2.19, "change_in_work_function_eV": -0.03, "segregation_energy_eV": -0.27}, "rev-vdW-DF2": {"guest_Hirshfeld_moment_muB": 1.85}, "RPBE+D4": {"guest_Hirshfeld_moment_muB": 1.84}, "change_in_work_of_separation_eV_per_guest": {"r²SCAN+rVV10": 0.01, "rev-vdW-DF2": 0.01, "RPBE+D4": -0.02}, "at_this_coverage": {"r²SCAN+rVV10": {"J_m2": 0.0, "percent_of_the_clean_work": 0.3}}, "agreement": "In r²SCAN+rVV10, rev-vdW-DF2 and RPBE+D4 the value is within 0.05 eV of zero."}, "with_the_guest_on_the_face_of_the_other_material": {"form": "added, 1.6 Å beyond the outermost plane of the face of C", "r²SCAN+rVV10": {"guest_to_neighbours_A": {"C": [2.23, 2.27, 2.27, 2.27, 2.27, 2.28]}, "largest_move_of_the_host_A": 0.46, "guest_Bader_charge_e": 0.36, "guest_Hirshfeld_moment_muB": 2.63, "change_in_work_function_eV": 0.21, "segregation_energy_eV": 3.88}, "rev-vdW-DF2": {"guest_Hirshfeld_moment_muB": 2.1}, "RPBE+D4": {"guest_Hirshfeld_moment_muB": 2.26}, "change_in_work_of_separation_eV_per_guest": {"r²SCAN+rVV10": 4.17, "rev-vdW-DF2": 4.24, "RPBE+D4": 4.59}, "at_this_coverage": {"r²SCAN+rVV10": {"J_m2": 0.83, "percent_of_the_clean_work": 135.6}}, "agreement": "The methods agree on the sign. In r²SCAN+rVV10, rev-vdW-DF2 and RPBE+D4 it raises the work of this parting, which isn't the easiest. They span 0.42 eV, or 9% of the largest."}, "notes_on_the_results": {"doubts": ["The host's moves on the faces count from a stored cell, which moves by up to 0.5 Å with no guest.", "In r²SCAN+rVV10, on the faces, the cell without the guest is magnetic, which may be an artefact.", "In RPBE+D4, on the faces, the program questioned a state or an energy (dispersion_reference_change)."]}}, "structure": {"about": "The lowest form at the interface, relaxed in r²SCAN+rVV10, in Å, from the guest outwards. The interface is normal to z.", "cell": [[9.375, 2.32, 0.0], [-6.696, 6.959, 0.0], [0.0, 0.0, 22.198]], "atoms": "Co 0.00 0.00 0.00; Rh 1.32 -0.76 2.09; Rh 0.01 1.52 2.09; Rh -1.32 -0.75 2.10; Rh -2.65 0.01 -0.03; Rh -1.33 -2.30 -0.02; Rh -1.32 2.30 -0.03; Rh 1.32 -2.30 -0.03; Rh 1.34 2.30 -0.03; Rh 2.66 -0.01 -0.02; Rh -1.33 0.77 -2.18; Rh 0.00 -1.54 -2.18; Rh 1.34 0.77 -2.18; Rh 2.68 1.54 2.12; Rh -2.67 1.55 2.12; Rh 0.00 -3.09 2.12; Rh -2.67 -1.54 -2.19; Rh 0.01 3.09 -2.19; Rh 2.68 -1.54 -2.19; Rh 2.68 -3.09 2.12; Rh 1.35 3.86 2.12; Rh -4.02 -0.77 2.12; Rh 4.02 -0.78 2.13; Rh -1.34 3.87 2.13; Rh -2.67 -3.10 2.14; Rh -4.01 2.32 -0.03; Rh -4.01 0.77 -2.19; Rh 4.02 -2.32 -0.02; Rh -2.67 3.09 -2.19; Rh -1.34 -3.86 -2.19; Rh 1.34 -3.87 -2.19; Rh 2.68 3.09 -2.19; Rh 4.02 0.77 -2.19; Rh -1.33 -0.77 -4.39; Rh 0.00 1.54 -4.39; Rh 1.34 -0.77 -4.39; Rh -5.36 0.00 -0.03; Rh -2.68 1.55 -4.38; Rh 5.37 0.00 -0.02; Rh 0.00 -3.10 -4.39; Rh 2.69 1.55 -4.39; C 0.36 -0.13 5.41; C -0.98 0.26 5.36; C 0.70 -1.48 5.35; C -1.98 -0.71 5.24; C 1.37 0.84 5.46; C -1.31 1.61 5.37; C -0.30 -2.45 5.23; C -1.64 -2.06 5.16; C 1.03 2.19 5.41; C -0.31 2.58 5.35; Rh -5.35 1.54 2.12; Rh -4.01 -0.77 -4.38; Rh 5.36 -1.54 -2.19; Rh -1.34 3.86 -4.38; Rh 2.68 -3.09 -4.38; Rh 1.34 3.86 -4.39; Rh 4.02 -0.77 -4.39; Rh -2.67 -3.09 -4.39; C 2.04 -1.87 5.35; C 2.71 0.45 5.40; C 3.04 -0.90 5.33; C -3.32 -0.32 5.25; C -2.65 2.00 5.33; C 0.03 -3.80 5.24; C -2.65 -3.03 5.09; C -3.65 1.03 5.32; C 2.04 3.16 5.35; C -0.64 3.93 5.22; Rh 0.00 0.00 -6.58; C 2.37 -3.22 5.32; C 3.71 1.42 5.35; C -4.33 -1.29 5.22; C 4.38 -1.29 5.21; C -2.98 3.35 5.31; Rh -6.69 2.33 -0.03; Rh -5.35 1.55 -4.38; Rh 6.70 -2.32 -0.02; Rh -2.67 0.00 -6.58; Rh -1.33 2.32 -6.58; Rh 1.34 -2.31 -6.58; Rh -1.34 -2.32 -6.58; Rh 1.34 2.32 -6.59; Rh 2.68 0.00 -6.59; C -4.99 1.42 5.33; C 5.38 -0.32 5.15; C 4.71 -2.64 5.23; C -5.33 2.77 5.31; Rh -4.01 2.32 -6.57; Rh 4.02 -2.32 -6.58; C -6.00 0.45 5.36; Rh -5.36 -0.01 -6.57; Rh 5.36 0.00 -6.58; C -0.67 -1.16 8.52; C -1.67 -2.12 8.27; C -1.01 0.18 8.72; C 0.66 -1.55 8.71; Rh 0.01 -1.54 -8.75; Rh 1.34 0.77 -8.76; Rh -1.34 0.78 -8.76; C -3.01 -1.73 8.27; C 7.06 -2.06 5.15; C -2.34 0.57 8.71; C -0.01 1.17 8.97; C -1.33 -3.48 8.27; C -0.33 2.53 8.71; C 1.34 0.77 9.01; C 1.68 -0.60 8.97; C -3.34 -0.39 8.53; C 0.67 3.48 8.52; C 0.99 -2.90 8.73; Rh -2.68 -1.53 -8.74; Rh 0.00 3.08 -8.75; C 3.03 -0.97 8.72; Rh 2.68 -1.56 -8.76; C -1.66 2.91 8.73; C 0.00 -3.86 8.53; C 4.03 0.00 8.52; C 2.36 1.75 8.97; C 2.01 3.11 8.72; C -7.67 2.19 5.23; C 3.70 1.34 8.71; C -2.66 1.92 8.98; C 3.36 -2.32 8.71; Rh -2.68 3.09 -8.74; Rh -4.02 0.78 -8.74; Rh -1.32 -3.87 -8.74; Rh 1.35 -3.87 -8.74; Rh 4.01 0.78 -8.75; Rh -6.69 2.32 -6.57; Rh 2.70 3.10 -8.76; Rh 6.70 -2.32 -6.58; C 2.35 -3.27 8.98; C 5.35 -0.39 8.27; C -4.68 -0.02 8.73; C 4.69 -2.71 8.53; C -4.01 2.32 9.03; C 5.69 -1.75 8.27; Rh 5.35 -1.56 -8.74; C -5.03 1.34 8.98; C -6.37 1.75 8.71; Rh -1.34 -0.79 -10.89; C 7.04 -2.13 8.27; Rh -0.01 1.53 -10.96; Rh 1.36 -0.78 -10.96; Rh -0.01 -3.11 -10.88; Rh -2.66 1.56 -10.96; Rh 2.67 1.56 -10.96; Rh -2.67 -3.09 -10.86; Rh -3.99 -0.78 -10.88; Rh 1.33 3.88 -10.89; Rh -1.34 3.89 -10.88; Rh 4.04 -0.77 -10.89; Rh 2.66 -3.09 -10.96; Rh -5.35 1.52 -10.96"}, "notes_on_the_results": {"doubts": ["In RPBE+D4, at the interface, the program questioned a state or an energy (dispersion_reference_change)."]}, "run_times": ["r²SCAN+rVV10 stresses of the perfect crystal, for its lattice, in the DFT code (1 atoms): 10 s on 16 vCPUs (AMD EPYC).", "relaxations with the learned potential PET-OMAT, which propose the guest's sites, 3 runs (108 to 155 atoms): 59 to 116 s each on 16 vCPUs (AMD EPYC, Intel Xeon).", "r²SCAN+rVV10 relaxation, 3 runs (108 to 155 atoms): 139 to 1,200 s each on 8 vCPUs (AMD EPYC, Intel Xeon).", "r²SCAN+rVV10 relaxation, 9 runs (108 to 155 atoms): 354 to 2,231 s each on 16 vCPUs (AMD EPYC, Intel Xeon).", "r²SCAN+rVV10 single point, with a search for lower electronic states, in the DFT code, 3 runs (108 to 155 atoms): 289 to 2,443 s each on 16 vCPUs (AMD EPYC, Intel Xeon).", "rev-vdW-DF2 stresses of the perfect crystal, for its lattice, in the DFT code (1 atoms): 8 s on 16 vCPUs (AMD EPYC).", "rev-vdW-DF2 single point, with a search for lower electronic states, in the DFT code, 4 runs (108 to 155 atoms): 218 to 377 s each on 16 vCPUs (AMD EPYC, Intel Xeon).", "RPBE+D4 stresses of the perfect crystal, for its lattice, in the DFT code (1 atoms): 10 s on 16 vCPUs (AMD EPYC).", "RPBE+D4 single point, with a search for lower electronic states, in the DFT code, 4 runs (108 to 155 atoms): 161 to 521 s each on 16 vCPUs (AMD EPYC, Intel Xeon).", "r²SCAN+rVV10 single point, with a search for lower electronic states, in the DFT code, 6 runs (155 atoms): 402 to 893 s each on 32 vCPUs (AMD EPYC, Intel Xeon).", "r²SCAN+rVV10 relaxation (155 atoms): 43 s on one H200.", "r²SCAN+rVV10 relaxation, in which at least one calculation stopped for want of memory, 2 runs: 3,184 to 4,495 s each on 16 vCPUs (AMD EPYC 9755, Intel Xeon).", "r²SCAN+rVV10 relaxation, 10 runs (155 to 156 atoms): 23 to 143 s each on one H100.", "r²SCAN+rVV10 single point, with a search for lower electronic states, in the DFT code (155 atoms): 143 s on one H200.", "r²SCAN+rVV10 single point, with a search for lower electronic states, in the DFT code, 2 runs (155 to 156 atoms): 128 to 193 s each on one H100.", "rev-vdW-DF2 single point, with a search for lower electronic states, in the DFT code, 3 runs (155 to 156 atoms): 27 to 29 s each on one H100.", "RPBE+D4 single point, with a search for lower electronic states, in the DFT code, 3 runs (155 to 156 atoms): 25 to 31 s each on one H100."]}